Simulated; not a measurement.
{"formula": "SrGe(PO4)2", "space_group": "C2/m", "property": "surface energy and band edges", "of": {"face": "(0 0 1)", "termination": "half a plane of Sr, with O at 0.75 Å beneath it as cut"}, "method": {"name": "r²SCAN on a slab, with HSE06 for the band edges that are marked so", "program": "dft", "known_error": "In our tests on ten faces, ionisation energies were on average 0.4 eV off in HSE06 and 0.8 in r²SCAN, and up to 1.1 and 1.7 too low (MgO), and seven faces' affinities 0.3 and 0.4 eV off on average, and up to 0.9 and 1.2; the surface energy is untested."}, "notes": ["The band edges are the crystal's own, and leave out the face's states in the gap.", "The cut leaves half of one plane on each side, and a face that ends in a whole plane can have very different values.", "The cut breaks 25.0 Sr–O (2.59 to 3.02 Å) bonds per nm², for the two new faces together.", "The slab is bare and stoichiometric. A learned potential (PET-OMat) chose its cut and starting positions, from which r²SCAN relaxed it, with its middle held. A reconstruction may have been missed.", "The remaining notes are on the crystal's structure and ground state.", "A measured crystal that otherwise matches it is reported with a distortion to a lower symmetry, which the calculated one lacks.", "The gap in r²SCAN is typically 20 to 30% too narrow, by our tests."], "structure": {"cell": {"a": 7.851, "b": 5.091, "c": 7.35, "beta": 94.3}, "sites": [["Sr", "2a", 0, 0, 0], ["Ge", "2c", 0, 0, 0.5], ["P", "4i", 0.368, 0, 0.7067], ["O", "4i", 0.2318, 0, 0.5476], ["O", "4i", 0.3088, 0, 0.8971], ["O", "8j", 0.0183, 0.252, 0.3131]], "relaxed_in": "r²SCAN", "starting_structure": "a calculated one from the Materials Project", "slab": {"atoms": 72, "thickness_A": 22.0, "surface_cell": {"a": 5.09, "b": 7.85, "gamma": 90.0}}}, "values": {"surface_energy_J_per_m2": 0.93, "ionisation_energy_eV": 4.47, "electron_affinity_eV": -0.8, "ionisation_energy_hse06_eV": 5.3, "electron_affinity_hse06_eV": -1.16, "filled_surface_states_above_valence_top_eV": 0.22, "tensile_surface_stress_averaged_over_directions_N_per_m": -0.8, "outer_atoms_move_out_from_slab_middle_A": {"Sr": -0.34}}, "ground_state": {"method": "r²SCAN", "program": "dft", "energy_above_hull_meV_per_atom": 0, "magnetic_order": "none"}, "notes_on_the_results": {"notes": ["The slab's lowest empty level lies 1.1 eV below the crystal's conduction band. It isn't counted as a state of the face, since it is bound by under 0.7 eV, if at all, and so probably spreads into the vacuum."]}, "run_times": {"this_property": ["The learned potential PET-OMat, first guess at the structure, which DFT may not use (12 atoms): 11 s on 4 vCPUs (AMD EPYC).", "The learned potential PET-OMat, screening and relaxations of candidate slabs, 3 runs (at most 128 atoms): from 1.7 min (1 face) to 13 min (13 faces) on 16 vCPUs (AMD EPYC), summing to 17 min.", "r²SCAN relaxation in a fixed cell, 6 runs (cell with vacuum): from 21 s (60 atoms, 12 k-points, 5 steps) to 44 s (72 atoms, 8 k-points, 7 steps) on 16 vCPUs (AMD EPYC), summing to 3.1 min.", "r²SCAN single point, 6 runs (cell with vacuum): from 14 s (48 atoms, 6 k-points) to 23 s (72 atoms, 10 k-points) on 16 vCPUs (AMD EPYC), summing to 1.9 min.", "r²SCAN single point, 6 runs: from 10 s (12 atoms, 90 k-points) to 38 s (48 atoms, 6 k-points, cell with vacuum) on 4 vCPUs (AMD EPYC), summing to 2.0 min.", "r²SCAN single point with band energies, 3 runs (bands at 22 k-points, cell with vacuum): from 38 s (60 atoms, 12 k-points) to 60 s (72 atoms, 10 k-points) on 16 vCPUs (AMD EPYC), summing to 2.5 min.", "r²SCAN single point with band energies, 2 runs (12 atoms, 48 k-points, bands at 1 k-point): 5 to 7 s each on 4 vCPUs (AMD EPYC).", "HSE06 single point with band energies (12 atoms, 48 k-points, bands at 2 k-points): 14 s on 16 vCPUs (AMD EPYC).", "HSE06 single point, 3 runs (6 k-points, cell with vacuum): from 4.6 min (36 atoms) to 14 min (48 atoms) on 16 vCPUs (AMD EPYC), summing to 24 min.", "Together these used 13 vCPU-hours.", "These runs were for 3 cuts of its faces together."]}}